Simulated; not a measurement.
{"material": "amorphous Sb₂₈As₁₃Te₅₉", "family": "selector and phase-change alloys", "design": {"base": "Te", "second": "As", "second_percent": 13, "third": "Sb", "third_percent": 28, "fourth": null, "fourth_percent": 0}, "nominal_atomic_percent": {"As": 13.0, "Sb": 28.0, "Te": 59.0}, "method": "One cell of this glass, which learned potentials quenched from the melt and DFT then relaxed. One cell's values scatter about the glass's. The melts were cooled under a load, which was chosen to bring six trial glasses near their measured densities. So fast a quench leaves more disorder than a real glass has, and the composition may really crystallise or unmix. VASP then calculated the cells in r²SCAN+rVV10 at one k-point, without spin. A cell counts as relaxed if no force is over 0.15 eV/Å. A learned potential proposes how the ions follow a strain or a field, and directions in which it slides are pinned. That can leave one cell's modulus a fifth too high. The moduli are Voigt's averages, an upper bound. Neighbours are counted within 0.4 Å of the sum of their covalent radii but not across four-membered rings, and their means are over the atoms. The mean bond length averages each kind of bond's median. The formation energy is from the elements' crystals and molecules, whose runs had their own cutoff and k-meshes, with no correction. The electrons' responses are plain r²SCAN's. The spectrum is of independent electrons on a finer mesh, with the empty bands raised by HSE06's shift. Tauc's line is fitted where α is 100,000 to 400,000 per cm. The index is at 1550 nm, from that spectrum alone. The index leaves out the defects' absorption, below the Tauc gap or under 0.25 eV in r²SCAN. A nearly gapless cell's index can be a fifth from the others'.", "check_against_measurements": {"summary": "Against measurements on chalcogenide films and glasses, this method's mean error, and its root-mean-square error in a change, were: density 3% low and 4% (32 cases, and 1 with no value); Young's modulus 14% low and 20% (32 cases); index 7% high and 11% (18 cases); dielectric constant κ 4% high and 24% (8 cases, and 2 with no value); Tauc gap 22% low and 29% (27 cases). Over amorphous materials of all sorts, they were 1% high and 2% for 50 bond lengths, and 1% high and 13% for 53 coordination numbers. Between like materials the Tauc gap did no better than predicting no change. There were too few cases to judge dielectric constant κ. No formation energy or thermal conductivity was compared.", "properties": {"density": {"bar": "met", "least_change_taken_as_resolved": "10%"}, "Young's modulus": {"bar": "missed, with an error in a change of 20%, against a bar of 13% and 44% for predicting no change", "least_change_taken_as_resolved": "22%"}, "refractive index": {"bar": "missed, with an error in a change of 11%, against a bar of 3.5% and 22% for predicting no change", "least_change_taken_as_resolved": "13%"}, "mean bond length": {"bar": "missed, with an error in a change of 2.7% among films, against a bar of 2% and 22% for predicting no change", "least_change_taken_as_resolved": "4%"}, "mean coordination number": {"bar": "missed, with an error in a change of 13% (15% among films), against a bar of 10% and 69% for predicting no change", "least_change_taken_as_resolved": "17%"}}, "failed": {"Tauc gap, between like materials": "an error in a change of 29%, against a bar of 9% and 24% for predicting no change"}}, "atoms_in_the_cell": {"As": 13, "Sb": 27, "Te": 58}, "density_g_per_cm3": 5.725, "youngs_modulus_gpa": 23.354, "mean_coordination": 2.816, "mean_bond_length_angstrom": 2.856, "formation_energy_ev_per_atom": 0.041, "bulk_modulus_gpa": 18.12, "shear_modulus_gpa": 9.086, "failures": [], "structure_from_the_learned_potential": {"cubic_cell_side_angstrom": 14.743, "positions_angstrom": {"As": [[13.444, 3.499, 7.521], [5.772, 3.692, 9.025], [13.671, 2.584, 1.257], [0.5, 0.893, 2.194], [6.357, 8.945, 9.228], [4.453, 1.626, 8.632], [4.36, 7.324, 9.235], [14.436, 0.215, 7.984], [13.97, 2.091, 13.591], [13.862, 3.438, 9.96], [10.503, 5.89, 1.893], [6.76, 3.772, 6.714], [2.046, 11.281, 2.09]], "Sb": [[6.095, 1.16, 6.494], [1.236, 8.023, 13.387], [10.814, 3.959, 7.94], [0.18, 5.961, 1.828], [4.981, 9.491, 0.137], [7.306, 12.837, 10.495], [11.308, 13.773, 0.65], [11.782, 6.233, 14.286], [2.945, 3.297, 14.714], [9.002, 5.186, 11.697], [0.111, 11.531, 4.077], [13.066, 7.753, 5.375], [9.518, 3.427, 1.229], [14.332, 7.484, 9.354], [6.509, 2.146, 12.862], [11.721, 0.006, 8.069], [4.771, 6.035, 12.38], [4.292, 13.796, 14.539], [11.598, 9.186, 0.922], [4.402, 4.347, 5.548], [4.11, 11.359, 11.184], [14.075, 11.95, 12.407], [10.361, 7.928, 8.636], [8.691, 12.482, 6.548], [14.582, 12.288, 8.19], [6.046, 12.072, 2.998], [1.844, 0.757, 6.146]], "Te": [[2.619, 9.249, 9.755], [7.766, 6.527, 9.378], [11.549, 2.183, 10.186], [5.875, 12.521, 6.054], [2.111, 12.618, 5.883], [11.468, 1.667, 2.33], [2.776, 10.924, 13.752], [8.33, 14.619, 8.456], [6.118, 4.671, 2.761], [8.291, 3.497, 3.933], [5.157, 14.488, 11.561], [4.504, 11.044, 8.104], [14.706, 8.884, 1.075], [7.174, 5.016, 13.845], [13.742, 9.026, 11.894], [4.164, 1.636, 4.401], [7.769, 14.571, 3.1], [9.985, 12.905, 3.21], [4.309, 7.415, 6.618], [4.036, 9.682, 2.863], [11.111, 3.62, 13.345], [12.354, 12.141, 10.16], [10.343, 6.607, 6.115], [12.874, 9.413, 7.724], [3.304, 13.558, 2.551], [9.496, 14.084, 11.848], [0.652, 1.25, 10.15], [10.471, 1.72, 6.127], [5.271, 1.678, 0.809], [12.684, 14.733, 12.839], [1.995, 6.678, 3.84], [1.137, 8.918, 5.39], [6.986, 7.51, 3.395], [1.869, 5.742, 10.953], [14.722, 5.677, 6.881], [8.297, 10.202, 3.481], [2.767, 3.479, 7.806], [7.119, 7.291, 6.147], [7.957, 2.694, 10.179], [9.787, 7.81, 12.944], [14.291, 1.347, 4.656], [8.91, 10.754, 8.701], [1.602, 0.892, 13.867], [12.007, 6.054, 10.21], [11.241, 11.304, 13.813], [6.569, 12.024, 0.058], [11.928, 10.099, 3.546], [8.627, 0.114, 14.363], [14.106, 13.217, 1.611], [4.097, 3.316, 11.805], [1.602, 12.837, 10.716], [12.585, 5.259, 3.384], [1.918, 3.605, 2.669], [0.34, 5.251, 13.209], [8.598, 9.031, 0.765], [6.51, 9.495, 11.782], [12.458, 12.654, 6.137], [3.766, 6.495, 0.224]]}}, "structure_relaxed_by_dft": {"cubic_cell_side_angstrom": 15.011, "positions_angstrom": {"As": [[13.642, 3.628, 7.617], [6.032, 3.916, 9.135], [14.021, 2.67, 1.302], [0.586, 1.061, 2.398], [6.408, 9.269, 9.432], [4.781, 1.773, 8.851], [4.551, 7.544, 9.503], [14.545, 0.241, 8.134], [14.529, 1.964, 13.965], [14.009, 3.521, 10.069], [10.794, 5.886, 1.988], [6.952, 3.895, 6.793], [2.544, 11.488, 2.267]], "Sb": [[6.271, 1.236, 6.612], [1.125, 8.343, 13.433], [10.959, 4.067, 7.943], [0.693, 5.916, 1.545], [5.645, 9.657, 0.246], [7.431, 12.957, 10.522], [11.495, 13.937, 0.663], [11.84, 6.428, 14.571], [3.118, 3.006, 14.91], [9.108, 5.281, 11.907], [14.45, 11.948, 4.397], [13.366, 7.796, 5.255], [9.833, 3.447, 1.15], [14.337, 7.539, 9.358], [6.731, 2.221, 13.033], [11.795, 0.196, 8.273], [4.553, 6.004, 12.562], [4.576, 13.88, 14.886], [12.361, 9.273, 0.914], [4.517, 4.401, 5.772], [3.89, 11.777, 11.564], [14.171, 12.244, 12.661], [10.399, 8.066, 8.383], [8.581, 12.858, 6.588], [14.705, 12.581, 8.513], [6.249, 12.465, 3.364], [1.82, 0.772, 6.317]], "Te": [[2.57, 9.234, 9.937], [7.884, 6.919, 9.648], [11.72, 2.236, 10.362], [5.734, 12.907, 6.218], [1.801, 12.936, 5.776], [11.795, 1.661, 2.229], [2.91, 11.305, 14.625], [8.316, 0.049, 8.52], [6.248, 4.702, 2.769], [8.421, 3.289, 3.76], [5.073, 14.403, 11.884], [4.099, 11.311, 8.74], [0.226, 8.991, 1.088], [7.324, 4.843, 14.064], [13.96, 9.419, 11.986], [4.142, 1.713, 4.551], [8.261, 14.805, 3.114], [10.067, 12.687, 3.126], [4.454, 7.56, 6.846], [4.602, 9.903, 2.988], [11.394, 3.865, 13.412], [12.478, 12.522, 10.378], [10.529, 6.398, 6.06], [13.102, 9.509, 7.762], [3.59, 13.877, 2.692], [9.6, 14.105, 12.036], [0.514, 1.363, 10.28], [10.887, 1.875, 6.11], [5.547, 1.72, 0.757], [12.84, 0.13, 13.332], [2.076, 6.533, 3.918], [1.011, 8.98, 4.747], [7.107, 7.248, 3.527], [2.007, 5.901, 11.04], [14.975, 5.819, 7.059], [8.41, 10.579, 4.145], [2.955, 3.487, 8.013], [7.244, 7.255, 6.324], [8.212, 2.909, 10.333], [9.611, 7.959, 13.467], [14.621, 1.614, 4.785], [9.08, 11.177, 8.77], [1.751, 0.535, 14.249], [11.856, 6.392, 10.224], [11.436, 11.429, 14.209], [6.944, 12.189, 0.175], [12.004, 9.98, 3.6], [8.847, 0.046, 14.558], [14.33, 13.489, 1.975], [4.266, 3.25, 11.932], [1.363, 13.222, 10.983], [13.132, 5.496, 3.165], [2.175, 3.424, 2.606], [0.023, 5.751, 12.988], [8.569, 8.848, 0.931], [6.618, 10.204, 11.898], [12.5, 12.81, 6.296], [3.62, 6.404, 0.2]]}}, "run_times": ["melt and quench on a learned NEP in LAMMPS, and an anneal on PET-MAD-S 1.6, 6 runs (98 to 102 atoms): 899 to 1,196 s each on 4 vCPUs (AMD EPYC).", "r²SCAN+rVV10 relaxation in VASP, 6 runs (98 to 102 atoms): 812 to 2,014 s each on 16 vCPUs (AMD EPYC, Intel Xeon).", "r²SCAN response to a field in VASP, with no result, 3 runs: 85 to 119 s each on 16 vCPUs (AMD EPYC, Intel Xeon).", "r²SCAN+rVV10 elastic constants in VASP, 6 runs (98 to 102 atoms): 1,325 to 1,618 s each on 16 vCPUs (AMD EPYC, Intel Xeon).", "HSE06 levels in VASP, 4 runs (98 to 102 atoms): 210 to 342 s each on 16 vCPUs (AMD EPYC).", "r²SCAN optical spectrum in VASP, 4 runs (98 to 102 atoms): 608 to 1,134 s each on 16 vCPUs (AMD EPYC, Intel Xeon).", "r²SCAN response to a field in VASP (102 atoms): 2,413 s on 16 vCPUs (Intel Xeon).", "r²SCAN+rVV10 force constants in VASP (102 atoms): 993 s on 16 vCPUs (AMD EPYC)."]}